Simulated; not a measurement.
{"formula": "Sc2(TeO3)3", "space_group": "Pnma", "property": "refractive index and optical absorption", "method": {"name": "r²SCAN by independent particles, moved to HSE06's gap, without excitons, local fields, phonons or spin–orbit coupling", "program": "dft", "known_error": "In our tests on 54 crystals with direct gaps over 1.2 eV, it missed the refractive index measured below the gap by 3% on average, while Abbe numbers were about a quarter too high, and absorption near the edge was often only half the measured."}, "notes": ["Local fields, which are strong in a molecule or a molecular ion, would lower the index most along its bonds, and can halve the birefringence. If p, d or f levels of Te form a band edge, spin–orbit coupling mixes them, which can brighten a weak or forbidden transition, though not one that parity forbids.", "The remaining notes are on the crystal's structure and ground state.", "The gap in r²SCAN is typically 20 to 30% too narrow, by our tests."], "caution": "Some of these results are doubtful; see the notes after them.", "structure": {"cell": {"a": 8.037, "b": 18.213, "c": 5.398}, "sites": [["Sc", "8d", 0.1854, 0.0637, 0.2094], ["Te", "4c", 0.1488, 0.25, 0.2732], ["Te", "8d", 0.135, 0.6292, 0.1882], ["O", "4c", 0.3533, 0.25, 0.45], ["O", "8d", 0.0626, 0.5716, 0.9038], ["O", "8d", 0.1513, 0.1227, 0.5371], ["O", "8d", 0.182, 0.5407, 0.3794], ["O", "8d", 0.2058, 0.1719, 0.0538]], "relaxed_in": "r²SCAN", "starting_structure": "a guess, made by putting other elements into another crystal's structure, and relaxing or resizing it with learned potentials"}, "values": {"refractive_index_at_long_wavelengths": 2.12, "electronic_permittivity": 4.48, "refractive_index_at_589_nm": 2.18, "refractive_index_at_589_nm_by_polarisation": {"along a": 2.12, "along b": 2.19, "along c": 2.23}, "birefringence_at_long_wavelengths": 0.1, "birefringence_at_589_nm": 0.11, "abbe_number": 25, "onset_of_direct_absorption_at_1_per_μm_eV": 4.6, "onset_above_band_gap_eV": 0.03, "onset_of_direct_absorption_at_10_per_μm_eV": 4.96, "direct_absorption_at_589_nm_per_μm": 0, "efficiency_of_an_ideal_solar_cell_0.5_μm_thick_by_direct_absorption_percent": 0.0}, "ground_state": {"method": "r²SCAN", "program": "dft", "energy_above_hull_meV_per_atom": 0, "magnetic_order": "none"}, "notes_on_the_results": {"notes": ["Every transition is moved up by 0.81 eV, which makes the least direct gap 4.57 eV, as in HSE06. That is also its band gap.", "The transition across r²SCAN's least direct gap, at Γ, is weak: its Kane energy 2|p|²/m is 0.63 eV, as a mean over polarisations (1.9 along a, 0.00 along b and 0.00 along c). That is summed over the 2 transitions within about 0.03 eV of the lowest. The first transition at that point whose mean Kane energy is 1 eV or more lies 0.29 eV higher.", "The polarisations' onsets lie close together: their spread, from where one reaches 1 per μm to where all do, is 0.07 eV.", "Up to 12 eV, the mean ε₂, smoothed by 0.1 eV, has peaks of 5.7 at 5.4 eV and 6.2 at 7.6 eV.", "Spin–orbit coupling, which is left out, narrows the least direct gap by 0.07 eV, and may move the onsets by as much.", "The onsets share the error of HSE06's gap. In our tests on crystals other than halides to which it gave 4 to 6 eV, HSE06 missed 14 measured band gaps by 0.4 eV on average, nearly always too narrow, and 28 edges of absorption by as much, either way."]}, "run_times": {"this_property": ["HSE06 single point with band energies (56 atoms, 8 k-points, bands at 4 k-points): 50 s on 32 vCPUs (Intel Xeon).", "r²SCAN single point with independent-particle optics (56 atoms, 24 k-points, 12-point k-mesh for the optics, 456 bands, k·p interpolation between the k-points): 81 s on 16 vCPUs (AMD EPYC).", "r²SCAN single point with independent-particle optics (56 atoms, 24 k-points, 1 k-point for the optics, 136 empty bands): 44 s on 16 vCPUs (Intel Xeon).", "Together these used 60 vCPU-minutes."]}}